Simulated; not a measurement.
{"formula": "YSc3Al8", "space_group": "R3m", "property": "orbital make-up of the electronic states", "method": {"name": "r²SCAN, with Löwdin's projections of the states", "program": "our DFT code", "known_error": "In our tests on 61 crystals, our DFT code and VASP agreed within 0.05 eV on a centre and 1 point on a share nine times in ten, but another choice of orbitals often changes a share by 10 to 60% of itself, and typically moves a centre by 0.1 eV, or by 0.3 for an early metal's d and 0.7 for a metal's p."}, "notes": ["Our DFT code projects the states on free atoms' orbitals, made orthogonal by Löwdin's method, and our own script averages over energy, so counts and shares are approximate.", "A shell's centre is the mean energy of the middle 80% of its filled states, over all its element's atoms, and its marks are the means around their 10% and 90% points. Its count includes its share of the bonds, so a formally empty shell has one too.", "Energies are from the Fermi level, and states are counted down to −17 eV. A shell may have gaps between its marks, so its centre is a mean and needn't be a level. Weight in a distant band can pull a mark far out, and the centre too.", "Densities of states are of both spins, and are converged to about 5%, except beside narrow peaks and in dips. Those at the Fermi level are averaged over about 0.1 eV, so beside a steep edge they take in its tail.", "The rest of the states lies in shells that aren't named, such as most elements' outer s, or in no orbital, as between the atoms. Most metals' empty p shells aren't projected on, so their neighbours' counts and shares take in part of that weight.", "The d shells of Y and Sc are wide enough to take in part of the neighbours' states, so their weight in the filled states and at the Fermi level can be too high."], "values": {"filled_shells": {"Y 4d": {"electrons_per_atom": 2.3, "centre_eV": -1.92, "lower_mark_eV": -5.4, "upper_mark_eV": -0.2}, "Sc 3d": {"electrons_per_atom": 1.9, "centre_eV": -1.39, "lower_mark_eV": -4.4, "upper_mark_eV": -0.1}, "Al 3p": {"electrons_per_atom": 2.4, "centre_eV": -3.32, "lower_mark_eV": -7.4, "upper_mark_eV": -0.7}}, "states_at_the_fermi_level_per_eV_per_atom": 0.57, "mean_states_per_eV_per_atom_in_ranges_from_the_fermi_level": {"−1.5 to 0 eV": 0.53, "−0.3 to 0 eV": 0.68, "0 to 0.3 eV": 0.42, "0 to 1.5 eV": 0.52}, "shares_at_the_fermi_level_percent": {"Sc 3d": 46, "Al 3p": 28, "Y 4d": 14, "the rest": 12}, "states_at_the_fermi_level_per_eV_per_atom_of_its_element": {"Y 4d": 0.92, "Sc 3d": 1.05, "Al 3p": 0.24}}, "structure": {"cell": {"a": 5.397, "c": 26.476}, "sites": [["Y", "3a", 0, 0, 0], ["Sc", "3a", 0, 0, 0.126], ["Sc", "3a", 0, 0, 0.5003], ["Sc", "3a", 0, 0, 0.6236], ["Al", "3a", 0, 0, 0.3123], ["Al", "3a", 0, 0, 0.8128], ["Al", "9b", 0.1663, 0.8337, 0.3973], ["Al", "9b", 0.1673, 0.8327, 0.8947]], "relaxed_in": "r²SCAN", "starting_structure": "a calculated one from the Alexandria database"}, "ground_state": {"method": "r²SCAN", "program": "our DFT code", "energy_above_hull_meV_per_atom": 7, "magnetic_order": "none"}, "notes_on_the_results": {"notes": ["Within 1.5 eV of the Fermi level the density of states, per eV and atom and averaged over about 0.1 eV, is highest (0.89) at +1.40 eV. Within 1.5 eV of the Fermi level it is lowest (0.28) at +0.50 eV."]}, "run_times": {"this_property": ["Our DFT code, r²SCAN single point with density of states (12 atoms, 8×8×8 k-mesh, 14×14×14 k-mesh for the density of states): 42 s on 16 vCPUs (AMD EPYC)."]}}